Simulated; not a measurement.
{"formula": "Hf2Se3S3", "space_group": "Pm", "property": "Seebeck coefficient against doping and temperature", "of": {"carriers": "electrons"}, "method": {"name": "Boltzmann equation at a constant relaxation time, on r²SCAN's bands with spin–orbit coupling and without rVV10", "program": "The DFT code and BoltzTraP2 26.3.1", "known_error": "In our tests on 18 doped crystals with gaps under 1 eV in r²SCAN, it missed 76 measured coefficients by 24 μV/K in the median, and nine in ten by under 100. Our checks add no k-points between the lines that a note describes, so a value can occasionally be off by several times what they show, above all where many bands cross near an edge, as in a supercell."}, "notes": ["Each mass is that of one parabolic band with as many electrons and the same conductivity or Seebeck coefficient. Those are of the electrons alone, and count the undoped crystal's own among them.", "While one sign of carrier conducts, the coefficient depends on how the relaxation time changes with energy, and not on its length. The second set of values has scattering in proportion to the density of states, which in doped crystals missed measurements by more, nearly always falling short, and sometimes had the wrong sign.", "The highest power factor is sought among the dopings of 10¹⁷ to 10²¹ per cm³ that give the coefficient the carriers' own sign, and leave the Fermi level within 0.5 eV of the gap.", "Doping only moves the Fermi level in the static crystal's bands, which is crude at 10²¹ per cm³. Phonon drag and polarons are left out, and whether the crystal can be so doped or so heated isn't calculated."], "caution": "Some of these results are doubtful; see the notes after them.", "structure": {"cell": {"a": 5.304, "b": 3.669, "c": 9.308, "beta": 97.9}, "sites": [["Hf", "1a", 0, 0, 0], ["Hf", "1b", 0.425, 0.5, 0.6785], ["Se", "1a", 0.1709, 0, 0.4957], ["Se", "1a", 0.4748, 0, 0.8953], ["Se", "1b", 0.9495, 0.5, 0.7838], ["S", "1a", 0.5958, 0, 0.5216], ["S", "1b", 0.238, 0.5, 0.1625], ["S", "1b", 0.8454, 0.5, 0.1655]], "relaxed_in": "r²SCAN+rVV10", "starting_structure": "a calculated one from the Materials Project"}, "values": {"net_doping_per_cm3": [1e+18, 1e+19, 1e+20, 1e+21], "seebeck_coefficient_microvolt_per_K": {"300 K": [-578, -382, -203, -57], "600 K": [-664, -476, -280, -99], "900 K": [-260, -489, -319, -128]}, "seebeck_coefficient_with_scattering_by_density_of_states_microvolt_per_K": {"300 K": [-489, -295, -137, -44], "600 K": [-596, -421, -236, -89], "900 K": [27, -416, -288, -115]}, "seebeck_coefficient_by_axis_microvolt_per_K": {"best conducting": {"300 K": [-579, -383, -202, -53], "600 K": [-667, -471, -276, -94], "900 K": [-560, -505, -314, -122]}, "second": {"300 K": [-625, -432, -275, -88], "600 K": [-645, -552, -354, -136], "900 K": [326, -375, -376, -165]}, "third": {"300 K": [-491, -294, -110, -14], "600 K": [-567, -382, -190, -37], "900 K": [-36, -385, -236, -66]}}, "conductivity_over_relaxation_time_1e18_per_ohm_m_s": {"300 K": [0.054, 0.54, 5.4, 54], "600 K": [0.054, 0.53, 5.3, 52], "900 K": [0.17, 0.55, 5.2, 50]}, "conductivity_over_relaxation_time_by_axis_1e18_per_ohm_m_s": {"best conducting": {"300 K": [0.15, 1.5, 15, 140], "600 K": [0.15, 1.5, 15, 140], "900 K": [0.33, 1.4, 14, 130]}, "second": {"300 K": [0.0063, 0.063, 0.67, 19], "600 K": [0.012, 0.11, 1.2, 20], "900 K": [0.17, 0.19, 1.6, 21]}, "third": {"300 K": [0.0052, 0.05, 0.35, 0.97], "600 K": [0.0025, 0.024, 0.2, 0.85], "900 K": [0.0066, 0.017, 0.14, 0.75]}}, "undoped_seebeck_coefficient_microvolt_per_K": {"600 K": -91, "900 K": -114}, "undoped_seebeck_coefficient_with_scattering_by_density_of_states_microvolt_per_K": {"600 K": 281, "900 K": 162}, "undoped_seebeck_coefficient_by_axis_microvolt_per_K": {"best conducting": {"600 K": -696, "900 K": -527}, "second": {"600 K": 641, "900 K": 405}, "third": {"600 K": 91, "900 K": 102}}, "undoped_conductivity_over_relaxation_time_1e18_per_ohm_m_s": {"600 K": 0.0079, "900 K": 0.16}, "undoped_conductivity_over_relaxation_time_by_axis_1e18_per_ohm_m_s": {"best conducting": {"600 K": 0.013, "900 K": 0.26}, "second": {"600 K": 0.01, "900 K": 0.21}, "third": {"600 K": 0.00044, "900 K": 0.0067}}, "undoped_carriers_of_each_sign_per_cm3": {"600 K": 7.7e+16, "900 K": 1.7e+18}, "fermi_level_above_the_conduction_band_bottom_eV": {"300 K": [-0.1, -0.04, 0.03, 0.19], "600 K": [-0.26, -0.14, -0.02, 0.18], "900 K": [-0.38, -0.27, -0.08, 0.16]}, "conductivity_mass_in_electron_masses": {"300 K": [0.52, 0.52, 0.53, 0.52], "600 K": [0.53, 0.53, 0.53, 0.54], "900 K": [0.54, 0.54, 0.54, 0.56]}, "seebeck_mass_in_electron_masses": {"300 K": [1.9, 1.9, 2.1, 1.9], "600 K": [2.0, 2.0, 2.0, 1.8], "900 K": [1.9, 1.9, 1.8, 1.6]}, "highest_power_factor_over_relaxation_time_1e10_W_per_m_K2_s": {"300 K": 26, "600 K": 61, "900 K": 88}, "doping_at_that_power_factor_per_cm3": {"300 K": 3e+20, "600 K": 5e+20, "900 K": 6e+20}, "seebeck_coefficient_at_that_power_factor_microvolt_per_K": {"300 K": -132, "600 K": -157, "900 K": -168}, "gap_of_these_bands_eV": 0.75}, "ground_state": {"method": "r²SCAN+rVV10", "program": "dft", "energy_above_hull_meV_per_atom": 63, "magnetic_order": "none"}, "notes_on_the_results": {"notes": ["The undoped crystal's own electrons and holes change the coefficient by 10 μV/K or more up to 10¹⁹ per cm³ at 900 K, and the second set's often at heavier doping and lower temperature too. Those values hang on the gap, and on giving electrons and holes the same relaxation time. r²SCAN usually makes a gap too narrow. HSE06 gives these bands a gap of 1.21 eV.", "The bands have a gap of 0.75 eV, against a gap of 0.82 eV without spin–orbit coupling.", "Within 0.3 eV of their bottom, the conduction bands have minima at the zone-boundary point k = (0.5, 0, −0.5) (one valley) and at the zone-boundary point k = (0, 0, 0.5) (one valley, 0.09 eV higher). Here k is in the reciprocal axes of the conventional cell. Valleys with a barrier of under 15 meV between them count as one. Where two bands cross, the interpolation can make the crossing look like a valley.", "The sums count the calculated bands' states within 1.2 eV of the band edges, with BoltzTraP2's limit on the Fermi function's argument (fd._FD_XMAX) set to 60. For the second set, our script finds the mean squared velocity at each energy in bins of 0.005 meV, on up to eight randomly shifted k-meshes.", "BoltzTraP2 interpolated the bands from 803 k-points that symmetry leaves distinct, and misses further points near the edges by about 2 meV. The crystal's lattice planes lie up to 9.2 Å apart, so each k-point near a band edge was put on a line of 12 across the zone, at right angles to those planes. As a check, the sums were repeated with lines of half as many, and with a Fourier series that is smoother from one line to the next, each time with other random shifts. That changes the given tables of Seebeck coefficients and conductivities by 4% or less, with a coefficient's size taken as at least 86 μV/K and at most 500.", "The undoped values hang on the gap, and the coefficient above all on the assumption that electrons and holes have the same relaxation time. At 600 and 900 K the two sets disagree even in its sign, so the bands alone don't settle it. At 600 K they hold only for a perfect crystal, since a real one's defects can outnumber so few carriers. At 300 K so few carriers cross the gap that they aren't given.", "The values without an axis are for grains of all orientations side by side. In so low a symmetry the axes are the conductivity's principal ones, which are found anew at each doping and temperature. It can conduct under 5% as well along the second and along the third as it does at best, so the coefficient there is of little use, and a few carriers of the other sign can set it.", "The remaining notes are on the crystal's structure and ground state.", "At its size, the gap in r²SCAN+rVV10 is typically 20 to 40% too narrow, by our tests, and can be under half the real one."]}, "run_times": {"this_property": ["r²SCAN single point, 2 runs (8 atoms): 5 s (48 k-points) and 33 s (210 k-points) on 4 vCPUs.", "r²SCAN single point with band energies (8 atoms, 126 k-points, bands at 189 k-points): 30 s on 4 vCPUs (Intel Xeon 6975P-C).", "r²SCAN single point with band energies (8 atoms, 126 k-points, bands at 15 k-points): 3 s on one H100 GPU.", "r²SCAN+SOC single point with band energies, 3 runs (8 atoms, 120 k-points): from 33 s (bands at 66 k-points) to 71 s (bands at 263 k-points) on 16 vCPUs (AMD EPYC), summing to 2.7 min.", "r²SCAN+SOC single point with band energies, 2 runs (8 atoms, 120 k-points): 3.8 min (bands at 138 k-points) and 5.0 min (bands at 137 k-points) on 4 vCPUs (Intel Xeon).", "BoltzTraP2, band interpolation and Boltzmann transport, 3 runs (8 atoms, 16 bands): from 21 s to 27 s (both of those: 803 irreducible k-points) on 4 vCPUs (AMD EPYC), summing to 73 s.", "BoltzTraP2, band interpolation and search for valleys (8 atoms, 16 bands, 534 irreducible k-points): 5 s on 4 vCPUs (Intel Xeon).", "Together these used 88 vCPU-minutes and 3 s of an H100."]}}